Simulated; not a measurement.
{"formula": "KMo3O9", "space_group": "C2/m", "property": "relaxed structure and ground state", "method": {"name": "HSEsol", "program": "dft", "in_general": "The crystal is relaxed with density functional theory in a plane-wave PAW code, using HSEsol, a hybrid of PBEsol with a quarter of exact exchange at short range, with spin. DFT starts from a learned potential's guess (PET-MAD or PET-OMat) where that lies near the starting structure, and from the starting structure too where the guess goes far. A few collinear magnetic orders are tried wherever a moment survives, and the relaxation keeps the starting symmetry unless such an order lowers it. All this is at 0 K, for perfectly ordered crystals, without zero-point energy, spin–orbit coupling, a Hubbard U or long-range dispersion forces. Here r²SCAN relaxes each crystal first and searches its magnetic orders. HSEsol then relaxes it again on a coarser k-mesh, and its energy is corrected to the usual mesh by the change that r²SCAN shows between the two. In HSE06, where we tested it, that leaves an error of about 2 meV per atom in an insulator, and up to 20 in a metal. Where both functionals give a crystal no moments and a gap of over 0.15 eV, and r²SCAN shows that the coarser mesh displaces its structure, that is corrected in the same way.", "caveats": ["HSEsol keeps HSE06's screening length, which HSE06's authors chose partly by its agreement with 13 solids' measured band gaps, and this crystal may have been among them."]}, "structure": {"cell": {"a": 14.767, "b": 7.607, "c": 6.328, "beta": 92.52}, "sites": [["K", "4i", 0.1967, 0, 0.8374], ["Mo", "4i", 0.3809, 0, 0.3621], ["Mo", "8j", 0.0578, 0.2393, 0.2667], ["O", "4g", 0, 0.2415, 0], ["O", "4i", 0.0375, 0, 0.2937], ["O", "4i", 0.2823, 0, 0.4852], ["O", "4i", 0.3518, 0, 0.1023], ["O", "4i", 0.4624, 0, 0.6923], ["O", "8j", 0.0803, 0.2625, 0.5877], ["O", "8j", 0.1656, 0.2371, 0.201]], "relaxed_in": "HSEsol", "starting_structure": "a measured one from the Crystallography Open Database", "before_relaxation": {"space_group": "C2/m", "cell": {"a": 14.299, "b": 7.737, "c": 6.394, "beta": 92.62}, "sites": [["K", "4i", 0.183, 0, 0.8351], ["Mo", "4i", 0.377, 0, 0.3594], ["Mo", "8j", 0.0601, 0.2396, 0.269], ["O", "4g", 0, 0.2415, 0], ["O", "4i", 0.0401, 0, 0.2951], ["O", "4i", 0.2739, 0, 0.4824], ["O", "4i", 0.3473, 0, 0.0967], ["O", "4i", 0.4615, 0, 0.6897], ["O", "8j", 0.0835, 0.2622, 0.5911], ["O", "8j", 0.1726, 0.2412, 0.2037]]}}, "values": {"volume_Å3_per_atom": 13.66, "density_g_per_cm3": 4.4, "formation_energy_eV_per_atom": -2.008, "band_gap_eV": 1.15, "least_direct_gap_eV": 1.18, "magnetic_order": "none"}, "measured": ["Measured at an unlisted temperature: a = 14.299 Å, b = 7.737 Å, c = 6.394 Å and β = 92.62° (Zeitschrift für Naturforschung B 32, 365, 1977; COD 7221173). The relaxed volume is 0.5% larger. In the measured cell, the relaxed fractional coordinates put every atom within 0.20 Å of its measured place."], "notes_on_the_results": {"notes": ["Relaxed KMo₃O₉: space group C2/m, 26 atoms in the primitive cell, 13.66 Å³ per atom, 4.40 g/cm³", "Neighbours: K has 8 O at 2.61 to 3.03 Å [3 more O at 3.52 to 3.62 Å]. Mo1 has 6 O (2 at 1.68, 2 at 1.92 and 2 at 2.35 to 2.37 Å, the nearest two 105° apart) [MoO₆ octahedron, uneven bonds, angles 70 to 105°]. Mo2 has 6 O at 1.66 to 2.28 Å [MoO₆ octahedron, uneven bonds, angles 73 to 101°]. O1 and O2 have 2 Mo at 1.85 to 1.86 Å (158 to 179° apart). O3 and O4 have 1 Mo at 1.68 Å and 1 K at 2.61 to 2.78 Å. O5 has 4 Mo (2 at 2.02, 1 at 2.35 and 1 at 2.37 Å, the nearest two 157° apart). O6 has 3 Mo (1 at 1.92, 1 at 2.05 and 1 at 2.28 Å) and 1 K at 3.03 Å. O7 has 1 Mo at 1.66 Å and 2 K at 2.87 and 2.98 Å. The shortest Mo–Mo distance is 3.18 Å and K–Mo 3.92 Å.", "Formation energy: −2.008 eV per atom, from bcc K (space group Im-3m), bcc Mo (space group Im-3m) and O₂ molecules.", "Magnetism: no moments. No lower state with moments came from a search in r²SCAN, or from a start with high spins in HSEsol.", "r²SCAN had relaxed the crystal to 13.74 Å³ per atom.", "Band gap (HSEsol): 1.15 eV, indirect, from the zone-boundary point k = (0.5, 0.5, 0) to a point near k = (0, 0.5, 0.33). The least direct gap is 1.18 eV, at the zone-boundary point k = (0.5, 0.5, 0). On this structure r²SCAN's gap is 0.83 eV, and its least direct gap is 0.86 eV. Here k is in the reciprocal axes of the conventional cell."]}, "run_times": {"this_calculation": ["The learned potential PET-MAD, first guess at the structure, which DFT may not use (26 atoms): 11 s on 4 vCPUs (Intel Xeon).", "r²SCAN single point, 3 runs (26 atoms): from 8 s (128 k-points) to 11 s (30 k-points, spin-polarised) on 16 vCPUs, summing to 28 s.", "r²SCAN single point, 3 runs (26 atoms): from 8 s (24 k-points, light settings) to 22 s (24 k-points, spin-polarised, light settings) on 4 vCPUs (AMD EPYC), summing to 39 s.", "r²SCAN relaxation (26 atoms, 30 k-points, 7 steps): 12 s on 16 vCPUs (AMD EPYC).", "HSEsol single point, 5 runs (26 atoms): from 2.9 min (30 k-points) to 7.8 min (30 k-points, spin-polarised) on 16 vCPUs (AMD EPYC), summing to 24 min.", "PBEsol+U single point (26 atoms, 9 k-points, spin-polarised): 11 s on 4 vCPUs (AMD EPYC).", "PBEsol+U search for the lowest filling of the orbitals (26 atoms, 9 k-points, spin-polarised, light settings): 3.6 min on 4 vCPUs (AMD EPYC).", "PBEsol+U single point (26 atoms, 9 k-points, spin-polarised): 8 s on 4 vCPUs (AMD EPYC).", "HSEsol relaxation (26 atoms, 30 k-points, 8 steps): 12 min on 16 vCPUs (AMD EPYC).", "r²SCAN single point with band energies, 2 runs (26 atoms, 75 k-points): 8 s (bands at 53 k-points) and 15 s (bands at 117 k-points) on 16 vCPUs (AMD EPYC).", "HSEsol single point with band energies (26 atoms, 48 k-points, bands at 3 k-points): 3.5 min on 16 vCPUs (AMD EPYC).", "Together these used 11 vCPU-hours."]}}